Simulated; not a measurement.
{"formula": "LaSc4Al5", "space_group": "P4/mmm", "property": "relaxed structure and formation energy", "method": {"name": "r²SCAN", "program": "dft", "known_error": "On alloys and other crystals with few anions or none in our tests, it missed measured formation enthalpies by 0.05 eV per atom and volumes by 1.5% on average. Its competing phases and elements may have used any of our builds. Put on one zero, their energies agreed within 0.13 meV per atom in nine of ten, but about one magnetic run in fifty ended in another state."}, "notes": ["A learned potential took the relaxation's first steps, and DFT finished it. No distortion of lower symmetry was looked for, except any that an order of spins or orbitals brings, so the crystal may be unstable against one.", "The hull is built from a list of measured and predicted phases of these elements, in the same method. Most of those were relaxed by a learned potential and then loosely by DFT, which in a few left the potential's cell as it was.", "In our tests the cohesive energies of 22 transition metals missed by 0.4 eV per atom on average, and a compound carries its elements' errors in proportion.", "The states at the Fermi level are averaged over about 0.1 eV.", "A label such as Sc1 counts that element's sites, in the structure's order.", "The formation energy is relative to double hcp La, hcp Sc (ferromagnetic in r²SCAN, unlike the real metal; the moments lower that metal by about 40 meV per Sc atom) and fcc Al.", "Our list of phases has no other structure of this formula, so none was compared."], "structure": {"cell": {"a": 3.453, "c": 17.39}, "sites": [["La", "1a", 0, 0, 0], ["Sc", "2g", 0, 0, 0.2179], ["Sc", "2g", 0, 0, 0.4063], ["Al", "1d", 0.5, 0.5, 0.5], ["Al", "2h", 0.5, 0.5, 0.1265], ["Al", "2h", 0.5, 0.5, 0.3122]], "relaxed_in": "r²SCAN", "before_relaxation": {"source": "a calculated one from the Alexandria database", "space_group": "P4/mmm", "cell": {"a": 3.453, "c": 17.428}, "sites": [["La", "1a", 0, 0, 0], ["Sc", "2g", 0, 0, 0.2177], ["Sc", "2g", 0, 0, 0.4063], ["Al", "1d", 0.5, 0.5, 0.5], ["Al", "2h", 0.5, 0.5, 0.1251], ["Al", "2h", 0.5, 0.5, 0.3122]]}}, "values": {"formation_energy_eV_per_atom": -0.442, "energy_above_hull_meV_per_atom": 34, "cohesive_energy_eV_per_atom": 4.24, "band_gap_eV": 0.0, "states_at_fermi_level_per_eV_per_atom": 0.43, "unenhanced_sommerfeld_coefficient_mJ_per_K2_per_mol_of_atoms": 1.02, "density_g_per_cm3": 3.63, "volume_Å3_per_atom": 20.73, "magnetic_order": "none", "dimensions_of_bonding": 3, "is_polar": false, "nearest_neighbours_Å": {"Sc–Al": 2.91, "La–Al": 3.29}, "neighbours": {"La": "8 Al at 3.29 Å, 4 La at 3.45 Å and 2 Sc at 3.79 Å", "Sc1": "8 Al (4 at 2.91 and 4 at 2.94 Å), 5 Sc (1 at 3.28 and 4 at 3.45 Å) and 1 La at 3.79 Å", "Sc2": "8 Al at 2.94 Å and 6 Sc (1 at 3.26, 1 at 3.28 and 4 at 3.45 Å)", "Al1": "8 Sc at 2.94 Å and 2 Al at 3.27 Å", "Al2": "4 Sc at 2.91 Å, 1 Al at 3.23 Å and 4 La at 3.29 Å", "Al3": "8 Sc at 2.94 Å and 2 Al at 3.23 and 3.27 Å"}, "lowest_mixture_of_other_formulas": [{"formula": "ScAl", "space_group": "Pbam", "share_of_atoms": 0.8, "formation_energy_eV_per_atom": -0.479, "structure_is_from": "OQMD"}, {"formula": "LaAl", "space_group": "Cmcm", "share_of_atoms": 0.2, "formation_energy_eV_per_atom": -0.466, "structure_is_from": "the Materials Project"}], "energy_above_that_mixture_meV_per_atom": 34}, "notes_on_the_results": {"notes": ["The relaxed crystal is itself among the listed phases, one from Alexandria.", "No lower state came from starting with parallel or opposed spins."]}, "run_times": {"relaxation_and_ground_state": ["The learned potential PET-MAD, first guess at the structure, which DFT may not use (10 atoms): 14 s on 4 vCPUs (AMD EPYC).", "r²SCAN single point, 11 runs: from 8 s (10 atoms, 144 k-points, light settings) to 28 s (10 atoms, 144 k-points, spin-polarised, light settings) on 4 vCPUs (AMD EPYC), summing to 3.2 min.", "r²SCAN single point (20 atoms, 81 k-points, spin-polarised, light settings): 7 s on 16 vCPUs (AMD EPYC).", "r²SCAN relaxation (10 atoms, 256 k-points, 5 steps): 11 s on 16 vCPUs (AMD EPYC).", "r²SCAN single point with band energies (10 atoms, 256 k-points, bands at 126 k-points): 8 s on 16 vCPUs (AMD EPYC).", "Together these used 21 vCPU-minutes."]}}